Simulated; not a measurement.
{"formula": "Ca2CuAg", "space_group": "P4/mmm", "property": "plasma frequency and Fermi velocity", "method": {"name": "r²SCAN", "program": "The DFT code and BoltzTraP2 26.3.1", "known_error": "In our tests on 28 metals, its plasma frequencies missed the measured ones by 13% in the median and were mostly too high, most of all in the magnets Fe and FeSn, at 1.7 and 2.6 times the measured."}, "notes": ["BoltzTraP2 interpolated the bands from 500 irreducible k-points. The sums over the Fermi surface are at 300 K, without spin–orbit coupling. The plasma frequency is Drude's, unscreened. All electrons are taken to have one mean free path λ, which isn't calculated. Correlations that make electrons heavier are left out."], "caution": "The crystal's structure or ground state is in some doubt; see the notes after the results.", "values": {"plasma_frequency_eV": 6.22, "rms_fermi_velocity_1e5_m_per_s": 6.99, "resistivity_times_mean_free_path_1e-16_ohm_m2": 9.81, "lowest_plasma_frequency_eV": 6.08, "highest_plasma_frequency_eV": 6.49, "resistivity_times_mean_free_path_along_best_axis_1e-16_ohm_m2": 9.43, "resistivity_times_mean_free_path_along_worst_axis_1e-16_ohm_m2": 10.0}, "structure": {"cell": {"a": 3.594, "c": 7.283}, "sites": [["Ca", "2g", 0, 0, 0.2381], ["Cu", "1c", 0.5, 0.5, 0], ["Ag", "1d", 0.5, 0.5, 0.5]], "relaxed_in": "r²SCAN", "starting_structure": "a calculated one from the Alexandria database"}, "ground_state": {"method": "r²SCAN", "program": "dft", "energy_above_hull_meV_per_atom": 78, "magnetic_order": "none"}, "notes_on_the_results": {"notes": ["The plasma frequency is 6.08 eV in the ab plane and 6.49 along c, with a root mean square of 6.22. On their own k-mesh, these sums have 0.71 states per eV and atom at the Fermi level.", "The resistivity times λ is 10.0 × 10⁻¹⁶ Ω m² in the ab plane and 9.43 along c, with a harmonic mean of 9.81.", "The remaining notes are on the crystal's structure and ground state.", "Another structure of this formula, one from the Materials Project in space group Amm2, lies 58 meV per atom below the crystal."]}, "run_times": {"this_property": ["r²SCAN single point with band energies, 5 runs (4 atoms, 486 k-points): from 15 s (bands at 90 k-points) to 27 s (bands at 320 k-points) on 4 vCPUs (Intel Xeon), summing to 1.8 min.", "BoltzTraP2, band interpolation and Boltzmann transport, 3 runs (4 atoms, 5 bands): from 11 s (500 irreducible k-points) to 13 s (216 irreducible k-points) on 4 vCPUs (AMD EPYC), summing to 37 s.", "Together these used 9.7 vCPU-minutes."]}}